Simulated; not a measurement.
{"formula": "Cd2SnSiAs4", "space_group": "I-4", "property": "surface energy and band edges", "of": {"face": "(0 0 1)", "terminations": ["half a plane of CdSn, with 2 As at 1.53 Å beneath it as cut", "half a plane of CdSn, with 2 As at 1.53 Å beneath it as cut"]}, "method": {"name": "r²SCAN+rVV10 on a slab, with HSE06 for the band edges that are marked so", "program": "dft", "known_error": "In our tests on ten faces, ionisation energies were on average 0.4 eV off in HSE06 and 0.8 in r²SCAN, and up to 1.1 and 1.7 too low (MgO), and seven faces' affinities 0.3 and 0.4 eV off on average, and up to 0.9 and 1.2; the surface energy is untested."}, "notes": ["The cut leaves half of one plane on each side, and a face that ends in a whole plane can have very different values.", "The cut breaks 5.6 Cd–As (2.63 Å) and 5.6 Sn–As (2.61 Å) bonds per nm², for the two new faces together.", "The slab's two sides end in the same planes, but their atoms may lie differently, so its energy and stress are their means, and any pair of numbers has one for each.", "The slab is bare and stoichiometric. A learned potential (PET-OMat) chose its cut and starting positions, from which r²SCAN+rVV10 relaxed it, with its middle held. A reconstruction may have been missed.", "The values leave out spin–orbit coupling."], "caution": "Some of these results are doubtful; see the notes after them.", "structure": {"cell": {"a": 6, "c": 11.447}, "sites": [["Cd", "2a", 0, 0, 0], ["Cd", "2c", 0, 0.5, 0.25], ["Sn", "2b", 0, 0, 0.5], ["Si", "2d", 0, 0.5, 0.75], ["As", "8g", 0.2279, 0.2697, 0.6333]], "relaxed_in": "r²SCAN+rVV10", "starting_structure": "a calculated one, made by putting other elements into a structure from the Materials Project or the Crystallography Open Database and relaxing it with the learned potential PET-OMat", "slab": {"atoms": 64, "thickness_A": 22.9, "surface_cell": {"a": 6.0, "b": 12.0, "gamma": 90.0}}}, "values": {"mean_surface_energy_J_per_m2": 0.97, "ionisation_energy_eV": [4.83, 4.67], "electron_affinity_eV": [4.25, 4.09], "ionisation_energy_hse06_eV": [4.93, 4.74], "electron_affinity_hse06_eV": [4.01, 3.82], "mean_tensile_surface_stress_averaged_over_directions_N_per_m": 1.6, "outer_atoms_move_out_from_slab_middle_A": [{"Cd": -1.34, "Sn": -0.22}, {"Cd": -0.79, "Sn": -0.64}]}, "ground_state": {"method": "r²SCAN+rVV10", "program": "dft", "energy_above_hull_meV_per_atom": 2, "magnetic_order": "none"}, "notes_on_the_results": {"notes": ["Relaxing forms new As–As bonds of 2.56 Å.", "It moves Cd atoms by up to 1.5 Å, so the values are of a face that has rearranged, and may no longer end as it was cut.", "Another cut of this face gives 0.88 J/m², as the mean of its two sides.", "Another cut of this face, which the learned potential puts about as low or lower, wasn't calculated to the end or failed a check.", "The remaining notes are on the crystal's structure and ground state.", "At its size, the gap in r²SCAN+rVV10 is typically 20 to 40% too narrow, by our tests, and can be under half the real one."]}, "run_times": {"this_property": ["The learned potential PET-OMat, first guess at the structure, which DFT may not use (8 atoms): 11 s on 4 vCPUs (AMD EPYC).", "The learned potential PET-OMat, screening and relaxations of candidate slabs, 3 runs (at most 128 atoms): from 61 s (1 face) to 7.2 min (14 faces) on 16 vCPUs, summing to 9.3 min.", "r²SCAN+rVV10 single point, 28 runs: from 16 s (24 atoms, 9 k-points, cell with vacuum) to 4.2 min (64 atoms, 40 k-points, cell with vacuum) on 16 vCPUs, summing to 41 min.", "r²SCAN+rVV10 single point, 2 runs (8 atoms): 18 s (128 k-points) and 20 s (140 k-points) on 4 vCPUs.", "r²SCAN+rVV10 single point (24 atoms, 16 k-points, cell with vacuum): 4 s on one H100 GPU.", "r²SCAN+rVV10 relaxation in a fixed cell, 9 runs (cell with vacuum): from 43 s (24 atoms, 16 k-points, 7 steps) to 4.0 min (64 atoms, 24 k-points, 6 steps) on 16 vCPUs, summing to 20 min.", "r²SCAN+rVV10 single point with band energies, 3 runs (cell with vacuum): from 88 s (40 atoms, 16 k-points, bands at 20 k-points) to 3.9 min (64 atoms, 15 k-points, bands at 17 k-points) on 16 vCPUs (AMD EPYC), summing to 9.2 min.", "r²SCAN+rVV10 single point with band energies, 2 runs (8 atoms, bands at 1 k-point): 10 s (75 k-points) and 12 s (5×5×5 k-mesh) on 4 vCPUs (AMD EPYC).", "HSE06 single point with band energies (8 atoms, 75 k-points, bands at 3 k-points): 30 s on 16 vCPUs (AMD EPYC).", "HSE06 single point (24 atoms, 9 k-points, cell with vacuum): 7.3 min on 16 vCPUs (AMD EPYC).", "HSE06 single point, 3 runs (48 atoms, 6 k-points, cell with vacuum): 28 to 38 min each on 32 vCPUs (AMD EPYC), summing to 1.7 h.", "Together these used 77 vCPU-hours and 4 s of an H100.", "These runs were for 6 cuts of its faces together."]}}